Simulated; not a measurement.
{"conductor": "CuAl2 (θ phase)", "boundary": "(211) twin boundary", "disorientation_deg": 68, "guest": "Mo in place of Al", "series": ["The resistance that guests add to the (211) twin boundary of CuAl2 (θ phase)", "The resistance that Mo adds to conductors' grain boundaries"], "method": "Landauer transmission at zero bias between two semi-infinite perfect crystals, from plane-wave PAW DFT in our DFT code, in r²SCAN, PBEsol and LAK (the meta-GGA of Lebeda, Aschebrock and Kümmel), all on one structure. The junction's potential comes from a slab of 120 atoms, with about 15 Å or more of each crystal, k-points that span 38 Å or more, a Gaussian smearing of 0.1 eV and no search for lower electronic states. Each crystal's potential comes from a bulk run of its own. The plane waves fade out smoothly around 450 eV in r²SCAN, 360 eV in PBEsol and 570 eV in LAK. The conductance per area, G, is averaged over the electrons' energies at 300 K, with the atoms at rest, and is summed over 947 inequivalent k-points in r²SCAN, which the program refined. With G₁ and G₂ the perfect crystals' ballistic conductances, the specific resistance is 1/G − (1/G₁ + 1/G₂)/2, a formula that takes the arriving electrons' directions to be randomised. 1 fΩ m² is 10⁻¹⁵ Ω m². Those sizes and methods are of the cell with 2.71 guests per nm². The clean boundary has the same cutoffs, in its own repeat.", "structure_found_by": "The clean boundary is flat, ordered and at 0 K. 873 trials on interatomic potentials, ranked by the learned potential PET-MAD, proposed its forms, at the crystal's own composition. r²SCAN relaxed the best in a periodic bicrystal, whose boundaries are about 14 Å apart, and this is the lowest that ended soundly, or the simplest that ties with it. It was then set between two perfect crystals at r²SCAN's lattice, which were held at the offset of that bicrystal's grains, and r²SCAN relaxed the 19 Å between them again, in a slab with about 7 Å or more of each. At 1.36 guests per nm², a learned potential proposed the guest's sites, r²SCAN relaxed 7 of them, and the lowest sound one was taken. Each denser cell starts from that site in a smaller repeat, with no new search, so it needn't be the lowest form at its coverage, and whether it would form wasn't calculated. Every cell was relaxed as a bicrystal with guests at one of its two boundaries, whose grains could part and slide, and then between perfect crystals as the clean one was. The guests are an ordered array, and not a random one. The dilute guest had no moment over 0.1 μB, so no cell has spin.", "tests": "On 15 ordered grain boundaries in 11 conductors, 25 Å of each crystal in the slab changed the resistance by at most 0.5%. Relaxing a region about 10 Å thicker around each of those boundaries changed its resistance by at most 2%. As a second code, SIESTA with TBtrans repeated 200 of our smaller ordered boundaries in PBEsol, on the same structures and by the same formula. Of those, 95 had a guest, and 183 were drawn at random. It gave no result on 2 more. Our DFT code's whole resistance differed from SIESTA's by a median 1.3%, and by at most 20%. In seven null tests, in which the guest was the host's own atom in a shaken supercell, the resistance came within 1.5% of the clean boundary's, and our margin for a real change is twice that. Without the refined run, what the guests add in the main method moved by a median 0.2% of the clean boundary's resistance, and by at most 3%, in 51 cells of 19 cases. A null test at copper's coherent twin was then 3.6% off, so without that run the margin is 7% at a boundary that reflects under a tenth.", "lab_check": "We found no usable measurement of what a known amount of an impurity adds to a boundary's resistance. On elemental metals' clean boundaries this method missed its lab check, as in earlier studies, since real polycrystals resisted up to several times as much.", "doubts": ["Some of these results are doubtful; see the notes after them."], "the_dilute_site": {"about": "In r²SCAN, PBEsol and RPBE, on r²SCAN's structures, scaled to each method's lattice, at a fixed length and at 0 K. A negative energy favours the boundary over the guest's lowest such site in the bulk. In 20 tests, twice the area moved such an energy by about 0.04 eV on average (3 to 6% of the mean size), and by 0.2 eV at most. The lab check above isn't of these energies.", "sort": "in place of Al", "distance_from_the_boundary's_plane_A": 0.67, "segregation_energy_eV": {"r²SCAN": -0.88, "PBEsol": -0.87, "RPBE": -0.84}}, "by_coverage": [{"guests_per_nm2": 1.36, "guests'_spacing_along_their_rows_and_between_those_A": [8.4, 8.8], "doubts": ["Some of these results are doubtful; see the notes after them."], "results": {"r²SCAN": {"specific_resistance_fOhm_m2": 1.03, "conductance_per_fOhm_m2": 0.4809, "perfect_crystal's_ballistic_conductance_per_fOhm_m2": 0.952, "percent_of_channels_reflected": 49.5, "program's_estimate_of_the_k_sum's_error_in_the_conductance_percent": 0.8}, "PBEsol": {"specific_resistance_fOhm_m2": 0.975, "conductance_per_fOhm_m2": 0.5032, "perfect_crystal's_ballistic_conductance_per_fOhm_m2": 0.988, "percent_of_channels_reflected": 49.1, "program's_estimate_of_the_k_sum's_error_in_the_conductance_percent": 0.8}, "LAK": {"specific_resistance_fOhm_m2": 1.05, "conductance_per_fOhm_m2": 0.4705, "perfect_crystal's_ballistic_conductance_per_fOhm_m2": 0.933, "percent_of_channels_reflected": 49.6, "program's_estimate_of_the_k_sum's_error_in_the_conductance_percent": 0.7}}, "clean_boundary's_specific_resistance_fOhm_m2": {"r²SCAN": 0.914, "PBEsol": 0.867, "LAK": 0.948}, "added_resistance_fOhm_m2": {"r²SCAN": 0.115, "PBEsol": 0.108, "LAK": 0.106}, "added_as_percent_of_the_clean": {"r²SCAN": 13, "PBEsol": 12, "LAK": 11}, "agreement": "All 3 methods with a value have it raise the resistance, by 11% to 13%.", "in_r²SCAN": {"guest's_neighbours_within_1.25_times_its_shortest_bonds_A": {"Al": [2.59, 2.64, 2.69, 2.73, 2.77, 2.86, 3.08], "Cu": [2.74, 2.79, 2.87, 2.88, 2.95, 2.98, 3.02]}, "widening_over_the_clean_boundary_A": 0.02, "grains'_slide_from_the_start_A": 0.11, "largest_change_in_a_distance_under_3.5_A_from_the_start_A": 0.04, "guest's_Bader_charge_e": -0.9}, "notes_on_the_results": {"doubts": ["In r²SCAN and PBEsol and LAK this cell or the clean one lacks the second, refined self-consistent run, so their difference is less sure."]}}, {"guests_per_nm2": 2.71, "guests'_spacing_along_their_rows_and_between_those_A": [4.9, 7.6], "doubts": ["Some of these results are doubtful; see the notes after them."], "results": {"r²SCAN": {"specific_resistance_fOhm_m2": 1.28, "conductance_per_fOhm_m2": 0.4283, "perfect_crystal's_ballistic_conductance_per_fOhm_m2": 0.951, "percent_of_channels_reflected": 55.0, "program's_estimate_of_the_k_sum's_error_in_the_conductance_percent": 0.7}, "PBEsol": {"specific_resistance_fOhm_m2": 1.22, "conductance_per_fOhm_m2": 0.4474, "perfect_crystal's_ballistic_conductance_per_fOhm_m2": 0.987, "percent_of_channels_reflected": 54.7, "program's_estimate_of_the_k_sum's_error_in_the_conductance_percent": 0.7}, "LAK": {"specific_resistance_fOhm_m2": 1.3, "conductance_per_fOhm_m2": 0.4208, "perfect_crystal's_ballistic_conductance_per_fOhm_m2": 0.933, "percent_of_channels_reflected": 54.9, "program's_estimate_of_the_k_sum's_error_in_the_conductance_percent": 0.7}}, "clean_boundary's_specific_resistance_fOhm_m2": {"r²SCAN": 0.914, "PBEsol": 0.867, "LAK": 0.948}, "added_resistance_fOhm_m2": {"r²SCAN": 0.37, "PBEsol": 0.356, "LAK": 0.356}, "added_as_percent_of_the_clean": {"r²SCAN": 40, "PBEsol": 41, "LAK": 38}, "agreement": "All 3 methods with a value have it raise the resistance, by 38% to 41%.", "in_r²SCAN": {"guest's_neighbours_within_1.25_times_its_shortest_bonds_A": {"Al": [2.6, 2.65, 2.68, 2.73, 2.76, 2.88, 3.09], "Cu": [2.75, 2.76, 2.88, 2.94, 2.96, 2.99, 3.0]}, "widening_over_the_clean_boundary_A": 0.0, "grains'_slide_from_the_start_A": 0.33, "largest_change_in_a_distance_under_3.5_A_from_the_start_A": 0.29, "guest's_Bader_charge_e": "left out, as the program doubted its basins"}, "notes_on_the_results": {"doubts": ["In r²SCAN and PBEsol and LAK this cell or the clean one lacks the second, refined self-consistent run, so their difference is less sure."]}}], "the_boundary": {"about": "In r²SCAN, for the clean boundary in the periodic bicrystal. A bond joins unlike atoms within 3.2 Å. An atom is disturbed if its neighbours lie, as a root mean square, over a tenth of the shortest bond from their places in either grain.", "lattice_constants_A": [6.001, 6.001, 4.8], "energy_J_m2": 0.283, "excess_volume_A3_per_A2": 0.0, "repeat's_area_A2": 36.9, "the_boundary's_plane_is": "no mirror or glide plane", "disturbed_atoms_per_nm2": 35.2, "net_bonds_missing_per_nm2": 2.7, "shortest_distances_A": {"bicrystal": {"Al–Al": 2.63, "Al–Cu": 2.45, "Cu–Cu": 2.38}, "bulk": {"Al–Al": 2.7, "Al–Cu": 2.56, "Cu–Cu": 2.4}}}, "structure_at_2.71_guests_per_nm2": {"guest's_place_among_the_atoms_between_counted_from_0": 22, "repeat_in_the_plane_A": [[7.6847, 0.0, 0.0], [0.8445, 4.8015, 0.0]], "lower_crystal": {"fills_the_heights_below_A": 4.829, "vectors_A": [[0.8445, 4.8015, 0.0], [-7.6847, 0.0, 0.0], [-3.8423, -1.8753, 2.3425]], "atoms_A": [["Cu", 8.478, 4.67, 6.586], ["Cu", 6.979, 6.133, 7.757], ["Al", 12.317, 5.271, 8.291], ["Al", 6.982, 3.658, 8.395], ["Al", 9.974, 3.127, 7.97], ["Al", 9.326, 5.802, 8.716]]}, "atoms_between_A": [["Cu", 2.294, 3.209, 5.4], ["Al", 5.29, 0.207, 5.635], ["Al", 7.642, 2.337, 5.953], ["Al", 2.299, 0.729, 6.048], ["Al", 4.645, 2.874, 6.372], ["Cu", 8.478, 4.663, 6.586], ["Cu", 6.149, 1.338, 7.764], ["Al", 2.299, 3.127, 7.96], ["Al", 3.804, 0.461, 8.275], ["Al", 7.018, 3.666, 8.446], ["Al", 0.818, 1.002, 8.698], ["Cu", 4.649, 2.786, 8.931], ["Cu", 3.154, 4.243, 10.082], ["Al", 6.143, 1.246, 10.33], ["Al", 3.177, 1.752, 10.763], ["Al", 0.784, 3.473, 10.779], ["Al", 5.458, 3.967, 11.105], ["Cu", 0.803, 0.959, 11.187], ["Cu", 6.888, 2.436, 12.347], ["Al", 3.033, 4.062, 12.624], ["Al", 4.786, 1.475, 13.111], ["Al", 1.347, 1.969, 13.364], ["Mo", 8.213, 4.605, 13.415], ["Cu", 5.304, 3.915, 13.645], ["Cu", 6.827, 2.403, 14.786], ["Al", 3.009, 0.547, 15.109], ["Al", 5.906, 0.117, 15.539], ["Al", 1.414, 3.366, 15.589], ["Al", 4.535, 2.749, 15.822], ["Cu", 0.689, 0.983, 15.939], ["Cu", 3.021, 4.271, 17.204], ["Al", 6.858, 2.479, 17.375], ["Al", 4.5, 0.332, 17.766], ["Al", 2.18, 1.929, 17.819], ["Al", 8.37, 4.622, 18.141], ["Cu", 4.52, 2.804, 18.375], ["Cu", 6.027, 1.341, 19.519], ["Al", 3.032, 4.335, 19.756], ["Al", 0.696, 2.198, 20.039], ["Al", 6.024, 3.811, 20.173], ["Al", 3.679, 1.671, 20.496], ["Cu", 8.368, 4.674, 20.688], ["Cu", 2.173, 3.202, 21.869], ["Al", 6.025, 1.414, 22.076], ["Al", 4.52, 4.071, 22.408], ["Al", 1.337, 0.876, 22.502], ["Al", 7.514, 3.542, 22.821], ["Cu", 3.679, 1.748, 23.048]], "upper_crystal": {"fills_the_heights_above_A": 23.623, "vectors_A": [[-0.8445, -4.8015, 0.0], [7.6847, 0.0, 0.0], [3.8423, 1.8753, 2.3425]], "atoms_A": [["Cu", -0.17, -0.134, 20.694], ["Cu", 1.329, -1.597, 21.866], ["Al", -4.009, -0.734, 22.399], ["Al", 1.326, 0.879, 22.504], ["Al", -1.665, 1.41, 22.078], ["Al", -1.017, -1.265, 22.824]]}}, "notes_on_the_results": {"doubts": ["Its disturbed atoms lie in separate layers, or spread over more than 9 Å, so it may include a fault beside the named boundary, and its values are those of the whole."]}, "run_times": ["r²SCAN relaxation between two leads, in our DFT code (84 atoms): 11 s on one H200.", "r²SCAN relaxation of a bicrystal and its third vector, in our DFT code, 2 runs (144 atoms): 89 to 108 s each on 32 vCPUs (AMD EPYC, AMD EPYC 9755).", "r²SCAN relaxation between two leads, in our DFT code, 2 runs (84 to 168 atoms): 66 to 193 s each on 32 vCPUs (AMD EPYC, AMD EPYC 9755).", "r²SCAN transmission in our DFT code, 3 runs (120 to 240 atoms): 808 to 3,957 s each on 32 vCPUs (AMD EPYC, Intel Xeon).", "PBEsol transmission in our DFT code, 3 runs (120 to 240 atoms): 910 to 3,740 s each on 32 vCPUs (AMD EPYC 9755, Intel Xeon).", "LAK transmission in our DFT code, 3 runs (120 to 240 atoms): 1,526 to 3,615 s each on 32 vCPUs (AMD EPYC, Intel Xeon).", "r²SCAN relaxation of a bicrystal and its third vector, in our DFT code, 2 runs (72 atoms): 87 to 105 s each on 16 vCPUs (AMD EPYC 9755, Intel Xeon)."]}